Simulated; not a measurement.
{"formula": "Sr3Mg2Cu2As4", "space_group": "P-3m1", "property": "large polarons", "method": {"name": "r²SCAN, by Fröhlich's model and Feynman's solution of it, from the band masses, the Born charges and the vibrations at Γ", "program": "dft", "known_error": "In our tests on six simple semiconductors and halides, the electrons' coupling lay within 20% of the value that follows from measurements in five (listed by Devreese, arXiv:cond-mat/0004497) and was half of it in CuCl (whose measured phonon we took from memory), and holes, edges of d or f bands and compounds of Pb, Bi or Po weren't tested."}, "notes": ["Spin–orbit coupling is left out. Where an edge is made of the levels of As, other than s levels, it can change that carrier's mass severalfold, and the other values change with the mass.", "Masses are in electron masses, at the polar phonons' energy from each band edge, and α is the Fröhlich coupling. The model leaves out short-range forces, which can trap a carrier whatever its α."], "caution": "Some of these results are doubtful; see the notes after them.", "values": {"electron_frohlich_coupling": 0.77, "electron_polaron_binding_meV": 19, "electron_polaron_mass_m_e": 0.73, "hole_frohlich_coupling": 0.568, "hole_polaron_binding_meV": 14, "hole_polaron_mass_m_e": 0.35, "mean_longitudinal_polar_phonon_meV": 25}, "structure": {"cell": {"a": 4.317, "c": 15.979}, "sites": [["Sr", "1a", 0, 0, 0], ["Sr", "2c", 0, 0, 0.265], ["Mg", "2d", "1/3", "2/3", 0.4405], ["Cu", "2d", "1/3", "2/3", 0.867], ["As", "2d", "1/3", "2/3", 0.1325], ["As", "2d", "1/3", "2/3", 0.6113]], "relaxed_in": "r²SCAN", "starting_structure": "a calculated one from the Alexandria database"}, "ground_state": {"method": "r²SCAN", "program": "dft", "energy_above_hull_meV_per_atom": 7, "magnetic_order": "none"}, "notes_on_the_results": {"notes": ["ε∞ is 9.79 and ε₀ is 16.0, and 1/ε∞ − 1/ε₀, as a mean over directions, is 0.0402. The longitudinal polar modes that screen most lie between 16 and 37 meV.", "Electrons, at L: the conductivity mass is 0.64, and α uses ⟨√m⟩² = 0.65. Summed over the polar modes, α is 0.77, and with a mean phonon of 25 meV the length √(ħ/2mω) is 15.4 Å. The polaron is bound by 19.2 meV, and its mass is 0.73.", "Holes, at Γ: the conductivity mass is 0.31, and α uses ⟨√m⟩² = 0.31, over 2 bands. Summed over the polar modes, α is 0.57, and with a mean phonon of 25 meV the length √(ħ/2mω) is 22.2 Å. The polaron is bound by 14.2 meV, and its mass is 0.35. With the band's anisotropy, the coupling is taken to add to the polaron's mass as α = 0.72 would in a round band. By direction and band, the masses run from about 0.065 to 3.7 or more, so one mass stands for them only roughly.", "With so narrow a calculated gap, ε∞ and a light band's mass can be far off, and the polarons' values with them.", "The remaining notes are on the crystal's structure and ground state.", "At its size, the gap in r²SCAN is typically 20 to 40% too narrow, by our tests, and can be under half the real one."]}, "run_times": {"this_property": ["r²SCAN DFPT Γ-point phonons, permittivity and Born charges with their ground state (11 atoms, 98 k-points, 242-point k-mesh for the density and further k-points of its own for the field's response): 2.4 min on 16 vCPUs (AMD EPYC).", "r²SCAN single point with band energies (11 atoms, 98 k-points, bands at 98 k-points): 8 s on 16 vCPUs (AMD EPYC).", "r²SCAN single point with band energies (11 atoms, 98 k-points, bands at 56 k-points): 26 s on 4 vCPUs (AMD EPYC).", "Together these used 42 vCPU-minutes."]}}